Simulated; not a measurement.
{"formula": "AgTi4Se8", "space_group": "F-43m", "property": "relaxed structure and formation energy", "method": {"name": "r²SCAN", "program": "dft", "known_error": "On compounds other than oxides and halides in our tests, it missed measured formation enthalpies by 0.06 eV per atom and volumes by 1.6% on average. Its competing phases and elements may have used any of our builds. Put on one zero, their energies agreed within 0.13 meV per atom in nine of ten, but about one magnetic run in fifty ended in another state."}, "notes": ["A learned potential took the relaxation's first steps, and DFT finished it. No distortion of lower symmetry was looked for, except any that an order of spins or orbitals brings, so the crystal may be unstable against one.", "The hull is built from a list of measured and predicted phases of these elements, in the same method. Most of those were relaxed by a learned potential and then loosely by DFT, which in a few left the potential's cell as it was.", "In our tests the cohesive energies of 22 transition metals missed by 0.4 eV per atom on average, and a compound carries its elements' errors in proportion.", "The states at the Fermi level are averaged over about 0.1 eV.", "A label such as Se1 counts that element's sites, in the structure's order.", "The formation energy is relative to fcc Ag, ω-Ti (lower in r²SCAN than its usual form) and trigonal Se."], "caution": "Some of these results are doubtful; see the notes after them.", "structure": {"cell": {"a": 10.633}, "sites": [["Ag", "4a", 0, 0, 0], ["Ti", "16e", 0.381, 0.381, 0.381], ["Se", "16e", 0.1369, 0.1369, 0.1369], ["Se", "16e", 0.621, 0.621, 0.621]], "relaxed_in": "r²SCAN", "before_relaxation": {"source": "a calculated one from the Alexandria database", "space_group": "F-43m", "cell": {"a": 10.666}, "sites": [["Ag", "4a", 0, 0, 0], ["Ti", "16e", 0.381, 0.381, 0.381], ["Se", "16e", 0.137, 0.137, 0.137], ["Se", "16e", 0.6216, 0.6216, 0.6216]]}}, "values": {"formation_energy_eV_per_atom": -1.15, "energy_above_hull_meV_per_atom": 47, "cohesive_energy_eV_per_atom": 4.37, "band_gap_eV": 0.0, "states_at_fermi_level_per_eV_per_atom": 0.22, "unenhanced_sommerfeld_coefficient_mJ_per_K2_per_mol_of_atoms": 0.52, "density_g_per_cm3": 5.14, "volume_Å3_per_atom": 23.12, "magnetic_order": "antiferromagnetic", "kind_of_order_is_decided_in_this_method": false, "net_moment_μB_per_formula_unit": 0.0, "dimensions_of_bonding": 3, "is_polar": false, "nearest_neighbours_Å": {"Ag–Se": 2.52, "Ti–Se": 2.55}, "neighbours": {"Ag": "4 Se at 2.52 Å [AgSe₄ tetrahedron]", "Ti": "6 Se (3 at 2.55 and 3 at 2.61 Å) [TiSe₆ octahedron, angles 81 to 94°]", "Se1": "1 Ag at 2.52 Å and 3 Ti at 2.61 Å", "Se2": "3 Ti at 2.55 Å"}, "shortest_distances_of_other_pairs_Å": {"Ti–Ti": 3.58}, "lowest_mixture_of_other_formulas": [{"formula": "TiSe2", "space_group": "P-3m1", "share_of_atoms": 0.923, "formation_energy_eV_per_atom": -1.297, "structure_is_from": "the Materials Project"}, {"formula": "Ag", "share_of_atoms": 0.077}], "energy_above_that_mixture_meV_per_atom": 47}, "notes_on_the_results": {"notes": ["Through its 4 Se, Ag shares corners with 12 Ti. Through its 6 Se, Ti shares edges with 6 Ti, and corners with 3 Ag.", "Another structure of this formula, one from Alexandria in space group R-3m, lies 10 meV per atom below the crystal. That structure has a formation energy of −1.160 eV per atom and 23.5 Å³ per atom, and is listed with 13 atoms in its primitive cell. On its own mesh of k-points, that structure's gap is zero in r²SCAN.", "The magnetic order is undecided, since the lowest states are too close to rank with confidence. DFT often gives a metal weak moments that the real one lacks, so this one's may not be real.", "In its magnetic order, a distortion strains the crystal by up to 0.4% and shifts atoms by up to 0.08 Å, which is averaged out in the structure that is given. Before that averaging, Ti has 6 Se at 2.54 to 2.64 Å."]}, "run_times": {"relaxation_and_ground_state": ["The learned potential PET-MAD, first guess at the structure, which DFT may not use (13 atoms): 12 s on 4 vCPUs (AMD EPYC).", "r²SCAN single point, 4 runs (13 atoms): from 28 s (6×6×6 k-mesh, light settings) to 1.7 min (7×7×7 k-mesh, spin-polarised) on 4 vCPUs (Intel Xeon), summing to 3.7 min.", "r²SCAN single point, 8 runs (spin-polarised): from 12 s (13 atoms, 432 k-points) to 2.1 min (26 atoms, 216 k-points) on 16 vCPUs (Intel Xeon), summing to 7.7 min.", "r²SCAN relaxation, 2 runs (spin-polarised): 19 s (13 atoms, 5×5×5 k-mesh, 6 steps) and 3.2 min (26 atoms, 216 k-points, 9 steps) on 16 vCPUs (Intel Xeon).", "r²SCAN single point with band energies (26 atoms, 216 k-points, bands at 66 k-points, spin-polarised): 3.3 min on 16 vCPUs (Intel Xeon).", "Together these used 4.1 vCPU-hours."]}}